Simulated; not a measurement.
{"formula": "CoSi2", "space_group": "Fm-3m", "property": "relaxed structure and ground state", "method": {"name": "BEEF-vdW", "program": "VASP 6.6.1", "in_general": "The crystal is relaxed with density functional theory in VASP, a plane-wave PAW code, using BEEF-vdW, a nonlocal van der Waals functional that was trained on molecules, solids and surfaces, with spin. DFT starts from a learned potential's guess (PET-MAD or PET-OMat) where that lies near the starting structure, and from the starting structure too where the guess goes far. A few collinear magnetic orders are tried wherever a moment survives, and the relaxation keeps the starting symmetry unless such an order lowers it. All this is at 0 K, for perfectly ordered crystals, without zero-point energy, spin–orbit coupling or a Hubbard U. VASP gives the energies, forces and stresses, and our own optimiser moves the atoms and the cell, with the stress corrected for the finite cutoff."}, "structure": {"cell": {"a": 5.361}, "sites": [["Co", "4a", 0, 0, 0], ["Si", "8c", 0.25, 0.25, 0.25]], "relaxed_in": "BEEF-vdW", "starting_structure": "a measured one from the Crystallography Open Database", "before_relaxation": {"space_group": "Fm-3m", "cell": {"a": 5.365}, "sites": [["Co", "4a", 0, 0, 0], ["Si", "8c", 0.25, 0.25, 0.25]]}}, "values": {"volume_Å3_per_atom": 12.84, "density_g_per_cm3": 4.96, "formation_energy_eV_per_atom": -0.388, "band_gap_eV": 0.0, "magnetic_order": "none"}, "measured": ["Measured at an unlisted temperature: a = 5.365 Å (Comptes Rendus Hebdomadaires des Seances de l'Academie des Sciences 231, 626, 1950; COD 1008148). The relaxed volume is 0.2% smaller."], "notes_on_the_results": {"notes": ["Relaxed CoSi₂: space group Fm-3m, 3 atoms in the primitive cell, 12.84 Å³ per atom, 4.96 g/cm³", "Neighbours: Co has 8 Si at 2.32 Å [cube]. Si has 4 Co at 2.32 Å and 6 Si at 2.68 Å. The shortest Co–Co distance is 3.79 Å.", "Formation energy: −0.388 eV per atom, from ferromagnetic hcp Co (space group P6_3/mmc) and Si (space group Fd-3m).", "Magnetism: no moments. No lower state came from starting with parallel spins.", "Band gap (BEEF-vdW): none, so it is a metal. The density of states at the Fermi level, averaged over about 0.1 eV, is 0.35 per eV per atom."]}, "run_times": {"this_calculation": ["VASP, BEEF-vdW single point, 3 runs (3 atoms, light settings): from 14 s (9×9×9 k-mesh) to 19 s (9×9×9 k-mesh, spin-polarised) on 16 vCPUs (AMD EPYC), summing to 49 s.", "The learned potential PET-OMat, finite-difference Hessian to precondition DFT's relaxation, 2 runs (3 atoms): 8 to 9 s each on 4 vCPUs (AMD EPYC).", "VASP, BEEF-vdW relaxation, 2 runs (3 atoms, 3 steps): 33 s (8×8×8 k-mesh) and 53 s (14×14×14 k-mesh) on 16 vCPUs.", "VASP, BEEF-vdW single point with band energies (3 atoms, 11×11×11 k-mesh, bands at 108 k-points): 29 s on 16 vCPUs (AMD EPYC).", "Together these used 45 vCPU-minutes."]}}